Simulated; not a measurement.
{"formula": "Mn3OF5", "space_group": "C2/m", "property": "relaxed structure and formation energy", "method": {"name": "r²SCAN+U (U = 1.7 eV on Mn)", "program": "dft", "known_error": "On oxides and halides with a U in our tests, it missed measured formation enthalpies by 0.03 eV per atom and volumes by 1% on average. Its competing phases and elements may have used one too. Put on one zero, their energies agreed within 0.13 meV per atom in nine of ten, but about one magnetic run in fifty ended in another state."}, "notes": ["A learned potential took the relaxation's first steps, and DFT finished it. No distortion of lower symmetry was looked for, except any that an order of spins or orbitals brings, so the crystal may be unstable against one.", "The hull is built from a list of measured and predicted phases of these elements, in the same method. Most of those were relaxed by a learned potential and then loosely by DFT, which in a few left the potential's cell as it was.", "The energies of the metals with a U, and of O₂, F₂ and Cl₂, each have a shift that is fitted to measured formation enthalpies.", "In our tests on fluorides of Cr and Co, the method favoured the metal's higher valence by about 0.2 eV per metal atom, which bears on the energy above the hull.", "A label such as Mn1 counts that element's sites, in the structure's order.", "The formation energy is relative to Mn's fitted energy, O₂'s fitted energy and F₂'s fitted energy.", "The relaxed crystal is itself among the listed phases, one from the Materials Project.", "Its gap is called direct or indirect in the zone of the magnetic cell, which is twice as large as the crystal's primitive cell and folds its bands.", "In our tests on five chlorides and bromides, the gap in r²SCAN with a U was up to 1.5 eV too narrow. We have tested no fluoride, whose gap may be several eV too narrow.", "r²SCAN+U can choose the wrong magnetic order, or give one to a crystal that really has none."], "caution": "Some of these results are doubtful; see the notes after them.", "values": {"formation_energy_eV_per_atom": -2.746, "energy_above_hull_meV_per_atom": 21, "band_gap_eV": 1.25, "gap_is_direct": false, "least_direct_gap_eV": 1.34, "density_g_per_cm3": 4.08, "volume_Å3_per_atom": 12.49, "magnetic_order": "antiferromagnetic", "kind_of_order_is_decided_in_this_method": true, "net_moment_μB_per_formula_unit": 0.0, "dimensions_of_bonding": 3, "is_polar": false, "nearest_neighbours_Å": {"Mn–O": 1.89, "Mn–F": 2.0}, "neighbours": {"Mn1": "6 F (2 at 2.08, 2 at 2.17 and 2 at 2.21 Å) [MnF₆ octahedron, angles 71 to 109°]", "Mn2": "6 F (4 at 2.10 and 2 at 2.14 Å) [MnF₆ octahedron, angles 80 to 100°]", "Mn3": "1 O at 2.01 Å and 5 F (2 at 2.10, 2 at 2.13 and 1 at 2.17 Å) [MnOF₅ octahedron, angles 80 to 97°]", "Mn4": "2 O at 1.89 Å and 4 F (1 at 2.00, 1 at 2.01 and 2 at 2.17 Å) [MnO₂F₄ octahedron, uneven bonds, angles 79 to 102°]", "O": "3 Mn (2 at 1.89 and 1 at 2.01 Å)", "F1, F2 and F4": "3 Mn at 2.00 to 2.17 Å", "F3": "3 Mn (1 at 2.01, 1 at 2.17 and 1 at 2.21 Å)"}, "shortest_distances_of_other_pairs_Å": {"Mn–Mn": 2.87}, "lowest_mixture_of_other_formulas": [{"formula": "MnF2", "space_group": "P4_2/mnm", "share_of_atoms": 0.833, "formation_energy_eV_per_atom": -2.953, "structure_is_from": "the Materials Project"}, {"formula": "MnO2", "space_group": "P4_2/mnm", "share_of_atoms": 0.167, "formation_energy_eV_per_atom": -1.836, "structure_is_from": "the Materials Project"}], "energy_above_that_mixture_meV_per_atom": 21}, "structure": {"cell": {"a": 9.264, "b": 7.018, "c": 7.426, "beta": 111.41}, "sites": [["Mn", "2a", 0, 0, 0], ["Mn", "2c", 0, 0, 0.5], ["Mn", "4i", 0.3406, 0, 0.8225], ["Mn", "4i", 0.3518, 0, 0.3452], ["O", "4i", 0.4358, 0, 0.6188], ["F", "4g", 0, 0.2958, 0], ["F", "4i", 0.1273, 0, 0.3107], ["F", "4i", 0.2508, 0, 0.0551], ["F", "8j", 0.162, 0.1923, 0.6813]], "relaxed_in": "r²SCAN+U (U = 1.7 eV on Mn)", "before_relaxation": {"source": "a calculated one from the Materials Project", "space_group": "C2/m", "cell": {"a": 9.426, "b": 7.139, "c": 7.539, "beta": 111.44}, "sites": [["Mn", "2a", 0, 0, 0], ["Mn", "2c", 0, 0, 0.5], ["Mn", "4i", 0.3422, 0, 0.8208], ["Mn", "4i", 0.3491, 0, 0.3443], ["O", "4i", 0.4381, 0, 0.6204], ["F", "4g", 0, 0.2981, 0], ["F", "4i", 0.1224, 0, 0.3064], ["F", "4i", 0.2487, 0, 0.0516], ["F", "8j", 0.1664, 0.1907, 0.6745]]}}, "notes_on_the_results": {"notes": ["Through their 6 F, Mn1 and Mn2 each share edges with 2 Mn, and corners with 8 Mn (Mn–F–Mn 119 to 135°). Through its 1 O and 5 F, Mn3 shares edges with 2 Mn, and corners with 8 Mn (Mn–O/F–Mn 122 to 134°). Through its 2 O and 4 F, Mn4 shares edges with 2 Mn, and corners with 8 Mn (Mn–O/F–Mn 125 to 135°).", "Another structure of this formula, one from the Materials Project in space group Cmmm, lies 6 meV per atom above the crystal.", "Occupations of the d shells' natural orbitals, out of 1 for each spin, with U = 1.7 eV on Mn: Mn1, majority 1.00 × 3, 0.99 × 2 and minority 0.07, 0.06, 0.03, 0.02 × 2; Mn2, majority 1.00 × 3, 0.99 × 2 and minority 0.08, 0.07, 0.02 × 3; Mn3, majority 1.00 × 2, 0.99 × 2, 0.94 and minority 0.09, 0.07, 0.03 × 2, 0.02; Mn4, majority 1.00 × 3, 0.99, 0.53 and minority 0.20, 0.10, 0.06 × 2, 0.05.", "The electrons with a U may settle in several states, and this is the lowest that a search found in this cell."]}, "run_times": {"relaxation_and_ground_state": ["r²SCAN+U single point, 23 runs (18 atoms, spin-polarised): from 14 s to 41 s (both of those: 60 k-points, light settings) on 4 vCPUs (AMD EPYC), summing to 9.2 min.", "r²SCAN+U single point, 28 runs (spin-polarised): from 9 s (36 atoms, 18 k-points, light settings) to 78 s (36 atoms, 120 k-points) on 16 vCPUs (AMD EPYC), summing to 8.8 min.", "r²SCAN+U search for the lowest filling of the orbitals, 2 runs (spin-polarised, light settings): 22 s (36 atoms, 6 k-points) and 46 s (18 atoms, 12 k-points) on 4 vCPUs (AMD EPYC).", "r²SCAN+U relaxation, 6 runs (spin-polarised): from 19 s (18 atoms, 96 k-points, 6 steps) to 51 s (36 atoms, 120 k-points, 5 steps) on 16 vCPUs, summing to 3.1 min.", "r²SCAN+U single point with band energies, 3 runs (36 atoms, 120 k-points, spin-polarised): from 58 s (bands at 27 k-points) to 77 s (bands at 76 k-points) on 16 vCPUs (AMD EPYC), summing to 3.5 min.", "Together these used 4.8 vCPU-hours."]}}